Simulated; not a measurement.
{"material": "PdCu₃ on GaAs(110)", "family": "metallic compounds on III–V and II–VI semiconductors", "design": {"semiconductor": "GaAs", "face": "(110)", "contact": "PdCu3"}, "name": "PdCu₃ on GaAs(110)", "semiconductor": "GaAs", "semiconductor_face": "(110)", "contact": "PdCu3", "contact_structure": "relaxed from COD 5910109", "contact_space_group": "Pm-3m", "spin": "none, so any magnetic order is left out", "terminating_element": null, "segregated_element": null, "method": "Periodic cells of alternating semiconductor and contact, each with two interfaces and its own orientation of the contact, which takes the strain. The learned potential PET-MAD chose each cell's endings and arrangement. Our DFT code then relaxed all but the semiconductor's middle in r²SCAN (PAW, 480 eV). A barrier joins r²SCAN's Fermi level to the bulk's HSE06 band edges through the electrostatic potential in that middle, with spin–orbit coupling in the valence edge. It and the interface energy are means of the cell's two interfaces. The interface energy is against the bulk semiconductor and the strained contact, whose strain energy is the learned potential's, at the chemical potentials given, which are in the middle of any range that is left free, and against the pure element for any added atoms. That with no reservoir has each cell at the potentials that favour it least, of those that the two crystals allow. A relaxation has settled once its forces are under 0.12 eV/Å and the next step promises under 0.03 eV, or once they are under 0.35 eV/Å and two steps have gained under 0.03 eV.", "check_against_measurements": {"summary": "This method failed its comparison with measurements on such contacts. Against 47 published barriers of cleanly laid contacts on III–V crystals, nearly all pure metals and two on an antimony-covered face, it was 0.30 eV off (root mean square), and 0.19 eV too low on average. The difference between two contacts on one crystal was 0.22 eV off, which is worse than the 0.17 eV of predicting none, though the difference between two semiconductors under one metal did beat that. These compounds, the ordered alloys and interface energies are unchecked. So these values are this method's, and aren't known to be a real contact's.", "properties": {}}, "notes": ["arsenic's chemical potential is against its layers as r²SCAN relaxed them, which lie much further apart than in grey arsenic", "every interface is clean and at 0 K; the search lets the outer 3 to 4 Å of each crystal mix, which for a reactive metal can take up most or all of the contact, as that may be only 11 Å thick", "the search is short and can miss the lowest arrangement, and the barriers have no image lowering or band bending", "the k-mesh is shifted to leave out the zone's centre, so states at a band's very edge aren't sampled; a negative barrier means that the Fermi level lies in the band, and its size is rough", "VASP supplied the band edges' small steps from the k-mesh to the true extrema, and the spin–orbit shift"], "caution": "Some of these results are doubtful; see the notes after them.", "electron_barrier_eV": 0.67, "hole_barrier_eV": 0.56, "hse06_band_gap_eV": 1.23, "interface_energy_J_per_m2": 0.89, "interface_energy_with_no_reservoir_J_per_m2": 0.98, "values_are": "means over the cells", "cells_without_a_result": 0, "barrier_standard_error_eV": 0.14, "barrier_standard_error_is": "from the 0.14 eV by which such a contact's cells usually scatter", "chemical_potentials_against_the_elements_eV": {"Ga": -0.45, "As": -0.45, "Pd": -0.2, "Cu": -0.07}, "cells": [{"contact_face": "(210)", "contact_strains_percent": [2.9, -2.4], "area_angstrom2": 90.9, "formula": "As56Cu65Ga56Pd27", "electron_barrier_eV": 0.67, "hole_barrier_eV": 0.56, "interface_energy_J_per_m2": 0.89, "k_mesh": [4, 2, 1], "largest_force_eV_per_angstrom": 0.056, "relaxation_settled": true, "thickest_mixed_layer_angstrom": 2.4, "contact_atoms": 92, "contact_atoms_over_3.6_angstrom_from_the_semiconductors": 50, "structure_from_the_learned_potential": {"lattice_angstrom": [[8.019, 0.0, 0.0], [0.0, 11.341, 0.0], [-2.093, 5.294, 40.411]], "species": ["Cu", "Cu", "Cu", "Pd", "Pd", "Pd", "Cu", "Cu", "Cu", "Cu", "Cu", "Cu", "Cu", "Pd", "Pd", "Cu", "Cu", "Pd", "Cu", "Cu", "Cu", "Ga", "Cu", "Cu", "Cu", "Cu", "Cu", "Pd", "As", "Ga", "Cu", "Ga", "Ga", "Pd", "As", "As", "Pd", "Pd", "As", "Pd", "As", "As", "As", "Ga", "As", "Ga", "Ga", "Ga", "As", "As", "As", "As", "Ga", "Ga", "Ga", "Ga", "Ga", "Ga", "Ga", "Ga", "As", "As", "As", "As", "Ga", "As", "Ga", "As", "Ga", "As", "Ga", "As", "Ga", "As", "Ga", "As", "Ga", "As", "Ga", "As", "Ga", "As", "Ga", "As", "Ga", "As", "Ga", "As", "Ga", "As", "Ga", "As", "Ga", "As", "Ga", "As", "Ga", "As", "Ga", "As", "Ga", "As", "Ga", "As", "Ga", "As", "Ga", "As", "Ga", "As", "Ga", "As", "Ga", "As", "Ga", "As", "Ga", "As", "Ga", "As", "As", "As", "As", "As", "Ga", "Ga", "Ga", "Ga", "Ga", "Ga", "As", "Ga", "Ga", "As", "As", "As", "As", "As", "Ga", "As", "As", "Ga", "Ga", "Ga", "Pd", "Pd", "Pd", "Pd", "Cu", "Cu", "Cu", "Cu", "Cu", "Cu", "Cu", "Cu", "Cu", "Cu", "Pd", "Pd", "Pd", "Cu", "Cu", "Cu", "Cu", "Cu", "Cu", "Cu", "Pd", "Cu", "Pd", "Cu", "Pd", "Cu", "Cu", "Cu", "Cu", "Cu", "Cu", "Cu", "Cu", "Cu", "Cu", "Pd", "Pd", "Pd", "Cu", "Cu", "Cu", "Cu", "Cu", "Cu", "Cu", "Cu", "Cu", "Pd", "Pd", "Pd", "Cu", "Cu", "Cu", "Cu", "Cu", "Cu"], "cartesian_positions_angstrom": [[7.917, 10.842, -18.918], [7.928, 3.285, -18.908], [7.916, 7.048, -18.893], [3.857, 1.363, -18.795], [3.858, 5.166, -18.775], [3.843, 8.94, -18.781], [6.291, 8.949, -18.091], [6.323, 5.184, -18.075], [2.29, 3.249, -18.025], [6.294, 1.381, -18.034], [2.284, 10.838, -18.02], [2.27, 7.064, -18.016], [4.703, 7.065, -17.23], [0.713, 8.963, -17.266], [0.737, 1.382, -17.214], [4.71, 3.24, -17.189], [4.633, 10.804, -17.152], [0.757, 5.179, -17.128], [7.102, 3.308, -16.595], [7.084, 10.848, -16.599], [7.112, 7.051, -16.544], [3.186, 5.062, -16.318], [3.05, 8.841, -16.201], [3.199, 1.364, -16.156], [5.664, 5.167, -15.676], [1.534, 3.227, -15.571], [1.63, 10.849, -15.571], [5.596, 8.971, -15.557], [5.742, 1.404, -15.52], [7.986, 8.946, -14.893], [4.078, 6.919, -14.834], [7.96, 5.281, -14.692], [3.94, 10.625, -14.589], [4.285, 3.274, -14.558], [1.96, 7.694, -14.172], [1.464, 1.414, -14.06], [7.194, 2.842, -14.077], [7.406, 11.259, -14.076], [6.248, 7.053, -13.946], [2.278, 5.231, -13.966], [3.953, 4.274, -12.179], [0.174, 4.314, -12.156], [4.111, 10.023, -12.11], [2.062, 8.702, -11.956], [8.015, 10.037, -12.015], [2.064, 2.729, -11.939], [6.0, 2.966, -11.943], [6.084, 8.548, -11.904], [2.004, 7.12, -10.074], [6.028, 1.469, -10.015], [5.983, 7.051, -10.001], [2.014, 1.36, -9.959], [3.97, 5.653, -10.08], [8.013, 5.7, -10.055], [4.051, 11.363, -10.046], [7.999, 11.362, -9.978], [2.013, 8.499, -8.025], [2.015, 2.837, -8.009], [6.01, 8.494, -8.004], [6.014, 2.866, -8.003], [0.015, 4.265, -8.045], [4.022, 9.922, -8.041], [4.002, 4.265, -8.039], [8.014, 9.908, -8.008], [0.0, 0.0, -6.015], [6.015, 7.088, -6.015], [0.0, 5.671, -6.015], [6.015, 1.418, -6.015], [4.01, 0.0, -6.015], [2.005, 7.088, -6.015], [4.01, 5.671, -6.015], [2.005, 1.418, -6.015], [2.005, 2.835, -4.01], [0.0, 9.924, -4.01], [2.005, 8.506, -4.01], [0.0, 4.253, -4.01], [6.015, 2.835, -4.01], [4.01, 9.924, -4.01], [6.015, 8.506, -4.01], [4.01, 4.253, -4.01], [4.01, 5.671, -2.005], [2.005, 1.418, -2.005], [4.01, 11.341, -2.005], [2.005, 7.088, -2.005], [8.019, 5.671, -2.005], [6.015, 1.418, -2.005], [8.019, 11.341, -2.005], [6.015, 7.088, -2.005], [6.015, 8.506, 0.0], [4.01, 4.253, 0.0], [6.015, 2.835, 0.0], [4.01, 9.924, 0.0], [2.005, 8.506, 0.0], [0.0, 4.253, 0.0], [2.005, 2.835, 0.0], [0.0, 9.924, 0.0], [0.0, 0.0, 2.005], [6.015, 7.088, 2.005], [0.0, 5.671, 2.005], [6.015, 1.418, 2.005], [4.01, 0.0, 2.005], [2.005, 7.088, 2.005], [4.01, 5.671, 2.005], [2.005, 1.418, 2.005], [2.005, 2.835, 4.01], [0.0, 9.924, 4.01], [2.005, 8.506, 4.01], [0.0, 4.253, 4.01], [6.015, 2.835, 4.01], [4.01, 9.924, 4.01], [6.015, 8.506, 4.01], [4.01, 4.253, 4.01], [4.01, 5.671, 6.015], [2.005, 1.418, 6.015], [4.01, 0.0, 6.015], [2.005, 7.088, 6.015], [0.0, 5.671, 6.015], [6.015, 1.418, 6.015], [0.0, 0.0, 6.015], [6.015, 7.088, 6.015], [0.03, 4.183, 7.944], [4.036, 9.876, 7.959], [7.997, 9.966, 8.094], [4.007, 4.278, 8.074], [1.98, 8.57, 7.95], [6.045, 8.482, 8.062], [6.002, 2.865, 7.983], [2.051, 2.799, 8.067], [7.969, 5.695, 9.805], [4.01, 11.332, 9.88], [1.938, 7.153, 9.908], [7.942, 11.386, 10.149], [3.933, 5.701, 10.101], [5.997, 7.085, 10.152], [2.009, 1.376, 10.136], [5.956, 1.511, 10.006], [7.839, 4.428, 11.964], [4.01, 9.937, 11.976], [1.996, 8.373, 12.021], [3.411, 4.914, 12.453], [7.357, 10.544, 12.525], [5.994, 2.773, 12.166], [2.894, 1.298, 12.508], [7.013, 6.875, 12.52], [5.292, 0.72, 13.176], [1.585, 3.233, 13.247], [1.726, 10.516, 13.195], [1.533, 6.448, 13.354], [5.63, 4.874, 13.344], [5.594, 8.718, 13.324], [0.077, 8.564, 13.98], [0.087, 1.068, 14.038], [4.032, 2.954, 14.031], [4.021, 6.721, 14.092], [3.96, 10.313, 14.388], [7.935, 4.79, 14.416], [2.39, 8.481, 14.993], [2.444, 1.071, 14.983], [6.435, 2.793, 14.88], [6.429, 6.784, 14.97], [6.53, 10.445, 15.034], [2.456, 4.791, 15.129], [0.933, 10.458, 15.747], [4.867, 0.977, 15.849], [0.85, 2.878, 15.788], [4.923, 4.784, 15.818], [4.858, 8.568, 15.876], [0.84, 6.68, 15.862], [3.301, 6.675, 16.656], [7.342, 8.577, 16.627], [3.301, 2.898, 16.634], [7.334, 1.008, 16.601], [3.253, 10.451, 16.732], [7.255, 4.781, 16.689], [1.696, 4.783, 17.495], [1.702, 8.548, 17.484], [1.706, 1.024, 17.464], [5.719, 6.686, 17.462], [5.721, 10.452, 17.446], [5.729, 2.878, 17.405], [4.128, 4.785, 18.278], [4.106, 8.558, 18.317], [4.112, 1.014, 18.287], [0.109, 6.676, 18.306], [0.136, 10.463, 18.248], [0.118, 2.889, 18.26], [6.548, 4.783, 19.092], [6.555, 8.576, 19.075], [6.554, 0.999, 19.063], [2.528, 6.666, 19.138], [2.516, 10.457, 19.173], [2.527, 2.904, 19.129], [0.943, 4.776, 19.941], [0.95, 8.57, 19.942], [0.95, 1.007, 19.931], [4.958, 6.678, 19.922], [4.965, 10.461, 19.89], [4.974, 2.893, 19.881], [3.366, 4.779, 20.761], [3.368, 8.567, 20.776], [3.366, 1.015, 20.732], [7.382, 6.68, 20.746], [7.385, 10.465, 20.736], [7.395, 2.883, 20.698]]}, "structure_relaxed_in_r2scan": {"lattice_angstrom": [[8.019, 0.0, 0.0], [0.0, 11.341, 0.0], [-2.12, 5.289, 40.388]], "species": ["Cu", "Cu", "Cu", "Pd", "Pd", "Pd", "Cu", "Cu", "Cu", "Cu", "Cu", "Cu", "Cu", "Pd", "Pd", "Cu", "Cu", "Pd", "Cu", "Cu", "Cu", "Ga", "Cu", "Cu", "Cu", "Cu", "Cu", "Pd", "As", "Ga", "Cu", "Ga", "Ga", "Pd", "As", "As", "Pd", "Pd", "As", "Pd", "As", "As", "As", "Ga", "As", "Ga", "Ga", "Ga", "As", "As", "As", "As", "Ga", "Ga", "Ga", "Ga", "Ga", "Ga", "Ga", "Ga", "As", "As", "As", "As", "Ga", "As", "Ga", "As", "Ga", "As", "Ga", "As", "Ga", "As", "Ga", "As", "Ga", "As", "Ga", "As", "Ga", "As", "Ga", "As", "Ga", "As", "Ga", "As", "Ga", "As", "Ga", "As", "Ga", "As", "Ga", "As", "Ga", "As", "Ga", "As", "Ga", "As", "Ga", "As", "Ga", "As", "Ga", "As", "Ga", "As", "Ga", "As", "Ga", "As", "Ga", "As", "Ga", "As", "Ga", "As", "As", "As", "As", "As", "Ga", "Ga", "Ga", "Ga", "Ga", "Ga", "As", "Ga", "Ga", "As", "As", "As", "As", "As", "Ga", "As", "As", "Ga", "Ga", "Ga", "Pd", "Pd", "Pd", "Pd", "Cu", "Cu", "Cu", "Cu", "Cu", "Cu", "Cu", "Cu", "Cu", "Cu", "Pd", "Pd", "Pd", "Cu", "Cu", "Cu", "Cu", "Cu", "Cu", "Cu", "Pd", "Cu", "Pd", "Cu", "Pd", "Cu", "Cu", "Cu", "Cu", "Cu", "Cu", "Cu", "Cu", "Cu", "Cu", "Pd", "Pd", "Pd", "Cu", "Cu", "Cu", "Cu", "Cu", "Cu", "Cu", "Cu", "Cu", "Pd", "Pd", "Pd", "Cu", "Cu", "Cu", "Cu", "Cu", "Cu"], "cartesian_positions_angstrom": [[7.922, 10.834, -18.91], [7.931, 3.281, -18.893], [7.926, 7.052, -18.889], [3.863, 1.367, -18.782], [3.863, 5.158, -18.754], [3.853, 8.944, -18.781], [6.296, 8.949, -18.095], [6.335, 5.191, -18.077], [2.279, 3.238, -18.022], [6.296, 1.381, -18.033], [2.28, 10.844, -18.03], [2.27, 7.073, -18.027], [4.709, 7.066, -17.239], [0.713, 8.965, -17.263], [0.714, 1.381, -17.185], [4.721, 3.236, -17.19], [4.63, 10.796, -17.151], [0.752, 5.181, -17.118], [7.098, 3.332, -16.57], [7.081, 10.836, -16.595], [7.103, 7.054, -16.555], [3.174, 5.054, -16.315], [3.066, 8.846, -16.221], [3.192, 1.366, -16.176], [5.637, 5.188, -15.693], [1.538, 3.232, -15.574], [1.644, 10.824, -15.592], [5.592, 8.962, -15.565], [5.71, 1.39, -15.567], [7.981, 8.933, -14.901], [4.067, 6.93, -14.815], [7.934, 5.254, -14.692], [3.966, 10.644, -14.566], [4.315, 3.271, -14.539], [1.952, 7.689, -14.179], [1.553, 1.396, -14.085], [7.198, 2.794, -14.076], [7.452, 11.259, -14.078], [6.244, 7.051, -13.932], [2.258, 5.208, -13.941], [3.915, 4.272, -12.155], [0.216, 4.306, -12.161], [4.099, 10.044, -12.082], [2.05, 8.717, -11.968], [7.982, 10.027, -12.013], [2.067, 2.684, -11.939], [5.996, 3.012, -11.961], [6.046, 8.542, -11.894], [1.996, 7.133, -10.078], [6.026, 1.493, -10.025], [5.979, 7.047, -9.987], [2.012, 1.343, -9.935], [3.962, 5.662, -10.073], [8.012, 5.693, -10.071], [4.064, 11.367, -10.026], [7.984, 11.364, -9.99], [2.01, 8.505, -8.028], [2.009, 2.843, -8.006], [6.009, 8.495, -8.001], [6.016, 2.875, -8.006], [0.014, 4.273, -8.044], [4.025, 9.923, -8.03], [3.998, 4.268, -8.036], [8.007, 9.91, -8.011], [0.0, 0.0, -6.015], [6.015, 7.088, -6.015], [0.0, 5.671, -6.015], [6.015, 1.418, -6.015], [4.01, 0.0, -6.015], [2.005, 7.088, -6.015], [4.01, 5.671, -6.015], [2.005, 1.418, -6.015], [2.005, 2.835, -4.01], [0.0, 9.924, -4.01], [2.005, 8.506, -4.01], [0.0, 4.253, -4.01], [6.015, 2.835, -4.01], [4.01, 9.924, -4.01], [6.015, 8.506, -4.01], [4.01, 4.253, -4.01], [4.01, 5.671, -2.005], [2.005, 1.418, -2.005], [4.01, 11.341, -2.005], [2.005, 7.088, -2.005], [8.019, 5.671, -2.005], [6.015, 1.418, -2.005], [8.019, 11.341, -2.005], [6.015, 7.088, -2.005], [6.015, 8.506, 0.0], [4.01, 4.253, 0.0], [6.015, 2.835, 0.0], [4.01, 9.924, 0.0], [2.005, 8.506, 0.0], [0.0, 4.253, 0.0], [2.005, 2.835, 0.0], [0.0, 9.924, 0.0], [0.0, 0.0, 2.005], [6.015, 7.088, 2.005], [0.0, 5.671, 2.005], [6.015, 1.418, 2.005], [4.01, 0.0, 2.005], [2.005, 7.088, 2.005], [4.01, 5.671, 2.005], [2.005, 1.418, 2.005], [2.005, 2.835, 4.01], [0.0, 9.924, 4.01], [2.005, 8.506, 4.01], [0.0, 4.253, 4.01], [6.015, 2.835, 4.01], [4.01, 9.924, 4.01], [6.015, 8.506, 4.01], [4.01, 4.253, 4.01], [4.01, 5.671, 6.015], [2.005, 1.418, 6.015], [4.01, 0.0, 6.015], [2.005, 7.088, 6.015], [0.0, 5.671, 6.015], [6.015, 1.418, 6.015], [0.0, 0.0, 6.015], [6.015, 7.088, 6.015], [0.039, 4.163, 7.93], [4.043, 9.882, 7.961], [8.001, 9.984, 8.096], [4.017, 4.285, 8.069], [1.981, 8.576, 7.952], [6.054, 8.487, 8.066], [6.002, 2.853, 7.991], [2.072, 2.793, 8.065], [7.988, 5.686, 9.777], [4.031, 11.319, 9.908], [1.957, 7.126, 9.882], [7.986, 11.395, 10.181], [3.963, 5.697, 10.119], [6.033, 7.084, 10.131], [2.046, 1.396, 10.125], [5.982, 1.503, 10.021], [7.849, 4.463, 11.961], [3.983, 9.869, 11.96], [1.978, 8.396, 11.99], [3.402, 4.915, 12.471], [7.344, 10.5, 12.541], [6.011, 2.813, 12.175], [2.924, 1.27, 12.541], [6.988, 6.891, 12.548], [5.333, 0.774, 13.209], [1.573, 3.192, 13.242], [1.707, 10.539, 13.231], [1.508, 6.46, 13.33], [5.629, 4.898, 13.378], [5.563, 8.702, 13.365], [0.087, 8.572, 14.017], [0.09, 1.076, 14.053], [4.033, 2.974, 14.035], [4.003, 6.724, 14.104], [3.965, 10.349, 14.368], [7.964, 4.782, 14.433], [2.388, 8.49, 14.997], [2.447, 1.07, 15.004], [6.427, 2.808, 14.91], [6.427, 6.777, 14.992], [6.528, 10.456, 15.032], [2.451, 4.789, 15.108], [0.926, 10.464, 15.768], [4.864, 0.976, 15.858], [0.845, 2.87, 15.79], [4.911, 4.792, 15.829], [4.849, 8.578, 15.873], [0.838, 6.688, 15.864], [3.29, 6.674, 16.649], [7.328, 8.584, 16.635], [3.302, 2.9, 16.622], [7.325, 1.006, 16.611], [3.261, 10.448, 16.719], [7.25, 4.781, 16.695], [1.691, 4.784, 17.481], [1.702, 8.553, 17.482], [1.704, 1.02, 17.458], [5.707, 6.685, 17.466], [5.719, 10.454, 17.442], [5.719, 2.884, 17.411], [4.111, 4.786, 18.269], [4.1, 8.552, 18.31], [4.102, 1.011, 18.277], [0.102, 6.68, 18.302], [0.128, 10.462, 18.256], [0.111, 2.886, 18.256], [6.54, 4.783, 19.087], [6.545, 8.57, 19.072], [6.541, 0.999, 19.057], [2.521, 6.663, 19.131], [2.508, 10.453, 19.164], [2.517, 2.898, 19.111], [0.938, 4.775, 19.923], [0.94, 8.564, 19.937], [0.945, 0.999, 19.919], [4.945, 6.674, 19.919], [4.95, 10.456, 19.879], [4.956, 2.891, 19.864], [3.348, 4.775, 20.746], [3.348, 8.565, 20.754], [3.347, 1.012, 20.718], [7.36, 6.67, 20.749], [7.368, 10.459, 20.732], [7.38, 2.883, 20.685]]}}], "notes_on_the_results": {"notes": ["in its cell the two crystals have mixed, so the interface isn't abrupt: the barrier there is that of the mixed layer found, and not of the contact's own crystal and face, and the interface energy includes the heat of that reaction, as far as this thin cell and short search let it go", "the search could add or remove atoms at the chemical potentials given, as if from a reservoir, and the interface energy includes what that gained; had the two crystals been their only source, with pure elements left over, the same cells would give 0.98 J/m², or less if those elements reacted in turn", "the calculated gap is 0.2 to 0.4 eV narrower than the measured one"]}, "run_times": ["structure search with the learned potential PET-MAD, 2 runs (151 to 204 atoms): 809 to 1,310 s each on 16 vCPUs (AMD EPYC).", "r²SCAN relaxation in our DFT code (204 atoms): 443 s on 60 vCPUs (AMD EPYC).", "r²SCAN single point in our DFT code (204 atoms): 1,050 s on 60 vCPUs (AMD EPYC)."]}